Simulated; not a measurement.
{"formula": "Ag5Au", "space_group": "Amm2", "property": "Bader charges", "method": {"name": "r²SCAN, with Bader's analysis of the density", "program": "our DFT code", "known_error": "In our tests on over 100 crystals, our DFT code's and VASP's mean charges of an element differed by 0.01 e in the median, and by about 0.3 e at most, in perchlorates, where our DFT code's match a calculation with all the electrons."}, "notes": ["Sites are numbered by element in the order of the structure's list, and are given only where an element's atoms differ by 0.05 e or more.", "A Bader charge is not an oxidation state: in a salt it's usually smaller, and in an alloy it also counts how the atoms share the space.", "Our own script averages the atoms' charges, and gives any maximum of the density on a bond between two like atoms of a non-metal or metalloid to those atoms.", "Electrons between the atoms, as in an electride, count as an atom's unless the density has a maximum there.", "The values leave out spin–orbit coupling."], "caution": "The crystal's structure or ground state is in some doubt; see the notes after the results.", "values": {"mean_charges_e": {"Ag": 0.06, "Au": -0.3}, "charges_of_unlike_sites_e": {"Ag1": 0.0, "Ag2": 0.11, "Ag3": 0.06, "Ag4": 0.06, "Ag5": 0.06}, "mean_basin_volumes_Å3": {"Ag": 16.9, "Au": 19.5}}, "structure": {"cell": {"a": 4.773, "b": 2.896, "c": 15.069}, "sites": [["Ag", "2a", 0, 0, 0], ["Ag", "2a", 0, 0, 0.333], ["Ag", "2a", 0, 0, 0.6657], ["Ag", "2b", 0.5, 0, 0.1099], ["Ag", "2b", 0.5, 0, 0.444], ["Au", "2b", 0.5, 0, 0.7769]], "relaxed_in": "r²SCAN", "starting_structure": "a calculated one from the Alexandria database"}, "ground_state": {"method": "r²SCAN", "program": "our DFT code", "energy_above_hull_meV_per_atom": 14, "magnetic_order": "none"}, "notes_on_the_results": {"notes": ["The remaining notes are on the crystal's structure and ground state.", "Another structure of this formula, one from Alexandria in space group Cmmm, lies 10 meV per atom below the crystal."]}, "run_times": {"this_property": ["Our DFT code, r²SCAN single point with Bader charges (6 atoms, 972 k-points): 78 s on 4 vCPUs (Intel Xeon)."]}}